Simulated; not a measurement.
{"formula": "VRuB", "space_group": "P-62m", "property": "Mössbauer parameters", "of": {"nucleus": "99Ru"}, "method": {"name": "r²SCAN", "program": "dft", "known_error": "In our tests its isomer shifts missed 11 measured ones by 0.06 mm/s on average, of a range of 1.9."}, "notes": ["The parameters are for atoms at rest. Velocities are for the γ ray of 89.4 keV. The coupling is eQVzz, for the excited level's tabulated quadrupole moment Q of +231 mb (Stone, IAEA, INDC(NDS)-0833, 2021).", "The hyperfine field rests on the calculated magnetic order, leaves out its orbital and dipolar parts, which can be as large, and isn't given as a value. In our tests on two oxides, with parallel spins, it was 0.9 and 2.9 times the measured one.", "The isomer shift is against Ru metal, from the density at the nucleus by a straight line that is fitted to the measured shifts of 11 sites. Four of those are complex ions, which we calculated in salts of our own choice. We haven't compared this nucleus's calculated couplings with measured ones.", "The gradients are those of the magnetic state, whose order, uneven filling of the orbitals or slight distortion can give a site a gradient or an asymmetry that the structure's symmetry forbids."], "caution": "The crystal's structure or ground state is in some doubt; see the notes after the results.", "structure": {"cell": {"a": 6.191, "c": 2.912}, "sites": [["V", "3f", 0.4077, 0, 0], ["Ru", "3g", 0.7423, 0, 0.5], ["B", "1a", 0, 0, 0], ["B", "2d", "1/3", "2/3", 0.5]], "relaxed_in": "r²SCAN", "starting_structure": "a guess, made by putting other elements into a known structure and scaling its cell"}, "values": {"sites": {"Ru": {"isomer_shift_mm_per_s": 0.01, "quadrupole_coupling_mm_per_s": 0.6, "Vzz_1e21_V_per_m2": 7.69, "asymmetry": 0.08, "Vzz_axis": "along c", "contact_hyperfine_field_T": null}}}, "ground_state": {"method": "r²SCAN", "program": "dft", "energy_above_hull_meV_per_atom": 94, "magnetic_order": "ferromagnetic", "kind_of_order_is_decided_in_this_method": false}, "notes_on_the_results": {"notes": ["At Ru the calculation gives a contact hyperfine field of −6.5 T, counted as positive along the crystal's net spin moment.", "By Löwdin's projections, Ru's d orbitals hold 7.21 electrons, and dxy + dx²−y² − (dxz + dyz)/2 − dz² is +0.06, with z along the axis of Vzz. These counts move charge from anions to cations, so they compare only between sites with like neighbours, and to about 0.03 electron. A positive imbalance makes Vzz more positive, but uneven p orbitals, which aren't counted, often outweigh it.", "The remaining notes are on the crystal's structure and ground state.", "The magnetic order is undecided, since the lowest states are too close to rank with confidence. DFT often gives a metal weak moments that the real one lacks, so this one's may not be real."]}, "run_times": {"this_property": ["r²SCAN single point with electric field gradients, 2 runs (9 atoms, spin-polarised): 45 s (2,662 k-points) and 1.7 min (4,732 k-points) on 16 vCPUs.", "r²SCAN single point (9 atoms, 1,088 k-points, spin-polarised): 85 s on 4 vCPUs (AMD EPYC).", "Together these used 45 vCPU-minutes."]}}